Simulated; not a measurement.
{"formula": "Ag3CoF7", "space_group": "P1", "property": "relaxed structure and formation energy", "method": {"name": "r²SCAN+U (U = 2.3 eV on Co)", "program": "dft", "known_error": "On oxides and halides with a U in our tests, it missed measured formation enthalpies by 0.03 eV per atom and volumes by 1% on average. Its competing phases and elements may have used any of our builds. Put on one zero, their energies agreed within 0.13 meV per atom in nine of ten, but about one magnetic run in fifty ended in another state."}, "notes": ["The hull is built from a list of measured and predicted phases of these elements, in the same method. Most of those were relaxed by a learned potential and then loosely by DFT, which in a few left the potential's cell as it was.", "The energies of the metals with a U, and of O₂, F₂ and Cl₂, each have a shift that is fitted to measured formation enthalpies.", "In our tests on fluorides of Cr and Co, the method favoured the metal's higher valence by about 0.2 eV per metal atom, which bears on the energy above the hull.", "A label such as Ag1 counts that element's sites, in the structure's order.", "The formation energy is relative to fcc Ag, Co's fitted energy and F₂'s fitted energy.", "Our list of phases has no other structure of this formula, so none was compared.", "r²SCAN+U can choose the wrong magnetic order, or give one to a crystal that really has none.", "With a U, an order of the d orbitals can distort a crystal far more than it really does."], "caution": "Some of these results are doubtful; see the notes after them.", "values": {"formation_energy_eV_per_atom": -1.586, "energy_above_hull_meV_per_atom": 12, "band_gap_eV": 0.29, "gap_is_direct": false, "least_direct_gap_eV": 0.32, "density_g_per_cm3": 5.69, "volume_Å3_per_atom": 13.69, "magnetic_order": "ferrimagnetic", "kind_of_order_is_decided_in_this_method": false, "net_moment_μB_per_formula_unit": 0.0, "dimensions_of_bonding": 3, "is_polar": true, "nearest_neighbours_Å": {"Co–F": 1.84, "Ag–F": 2.09}, "neighbours": {"Ag1 and Ag2": "6 F (4 at 2.09 to 2.15 and 2 at 2.59 to 2.60 Å) [more F from 3.00 Å]", "Ag3": "6 F at 2.24 to 2.95 Å and 1 Ag at 3.00 Å [1 more F at 3.28 Å]", "Ag4": "5 F at 2.26 to 2.60 Å and 2 Ag at 2.99 and 3.00 Å [1 more F at 2.94 Å]", "Ag5": "7 F at 2.31 to 2.92 Å and 1 Ag at 2.99 Å [1 more F at 3.17 Å]", "Ag6": "6 F (5 at 2.31 to 2.45 and 1 at 2.87 Å) [1 more F at 3.03 Å]", "Co1 and Co2": "6 F at 1.84 to 2.02 Å [CoF₆ octahedron, angles 85 to 95°]", "F1": "3 Ag (1 at 2.09, 1 at 2.12 and 1 at 2.45 Å, the nearest two 121° apart)", "F2": "1 Co at 2.02 Å and 3 Ag (1 at 2.13, 1 at 2.41 and 1 at 2.71 Å)", "F3 and F4": "1 Co at 1.92 to 2.00 Å and 3 Ag (1 at 2.15 to 2.26 and 2 at 2.45 to 2.87 Å)", "F5, F6, F7, F8 and F10": "1 Co at 1.84 to 1.93 Å and 2 Ag at 2.24 to 2.60 Å", "F9": "1 Co at 1.87 Å and 3 Ag (1 at 2.31, 1 at 2.43 and 1 at 2.73 Å)", "F11": "1 Co at 1.99 Å and 2 Ag at 2.14 and 2.31 Å", "F12 and F13": "1 Co at 1.91 to 1.98 Å and 2 Ag (1 at 2.13 to 2.31 and 1 at 2.48 to 2.59 Å)", "F14": "3 Ag (1 at 2.11, 1 at 2.13 and 1 at 2.55 Å, the nearest two 116° apart)"}, "shortest_distances_of_other_pairs_Å": {"Ag–Co": 3.59}, "lowest_mixture_of_other_formulas": [{"formula": "AgF2", "space_group": "Pbca", "share_of_atoms": 0.364, "formation_energy_eV_per_atom": -1.342, "structure_is_from": "the Materials Project"}, {"formula": "Ag2Co2F7", "space_group": "I4_1/amd", "share_of_atoms": 0.333, "formation_energy_eV_per_atom": -1.881, "structure_is_by_analogy": true}, {"formula": "Ag3CoF6", "space_group": "P2_1/c", "share_of_atoms": 0.303, "formation_energy_eV_per_atom": -1.594, "structure_is_from": "Alexandria"}], "energy_above_that_mixture_meV_per_atom": 12}, "structure": {"cell": {"a": 5.335, "b": 7.275, "c": 7.763, "alpha": 89.96, "beta": 88.18, "gamma": 89.99}, "sites": [["Ag", "1a", 0, 0, 0], ["Ag", "1a", 0.0037, 0.4957, 0.0077], ["Ag", "1a", 0.0181, 0.4656, 0.4991], ["Ag", "1a", 0.0531, 0.0564, 0.4565], ["Ag", "1a", 0.4746, 0.2493, 0.2701], ["Ag", "1a", 0.5031, 0.753, 0.7446], ["Co", "1a", 0.4959, 0.7432, 0.2571], ["Co", "1a", 0.5186, 0.2465, 0.7549], ["F", "1a", 0.0817, 0.7442, 0.8808], ["F", "1a", 0.2103, 0.564, 0.2297], ["F", "1a", 0.2341, 0.0918, 0.7142], ["F", "1a", 0.2958, 0.9577, 0.1766], ["F", "1a", 0.3434, 0.4614, 0.675], ["F", "1a", 0.3454, 0.792, 0.4719], ["F", "1a", 0.4003, 0.2887, 0.9768], ["F", "1a", 0.599, 0.6906, 0.0336], ["F", "1a", 0.6552, 0.2024, 0.5338], ["F", "1a", 0.6816, 0.5369, 0.3423], ["F", "1a", 0.6984, 0.021, 0.8265], ["F", "1a", 0.7672, 0.9105, 0.2863], ["F", "1a", 0.8133, 0.4071, 0.7856], ["F", "1a", 0.9175, 0.2472, 0.138]], "relaxed_in": "r²SCAN+U (U = 2.3 eV on Co)", "before_relaxation": {"source": "a calculated one from the Alexandria database", "space_group": "R3m", "cell": {"a": 7.597, "c": 9.204}, "sites": [["Ag", "9b", 0.1584, 0.8416, 0], ["Co", "3a", 0, 0, 0.6328], ["F", "3a", 0, 0, 0.4141], ["F", "9b", 0.1311, 0.8689, 0.7638], ["F", "9b", 0.1761, 0.8239, 0.2354]]}}, "notes_on_the_results": {"notes": ["A learned potential took the first steps in at least one of the crystal's relaxations, and DFT finished the one that gave this structure. No distortion of lower symmetry was looked for, except any that an order of spins or orbitals brings, so the crystal may be unstable against one.", "The crystal's relaxation began in space group R3m with 11 atoms in the primitive cell, and didn't keep that symmetry.", "Through its 5 to 7 F, each Ag shares edges with 1 to 4 Ag and 0 to 2 Co, and corners with 3 to 7 Ag and 2 to 4 Co. Through its 6 F, Co1 shares edges with 4 Ag, and corners with 8 Ag. Through its 6 F, Co2 shares edges with 2 Ag, and corners with 10 Ag.", "The magnetic order is undecided, since the orders that were compared may have ended in different structures or states.", "Against the structure on which the magnetic orders were first compared, the lowest one's relaxation strains the crystal by up to 7.3% and shifts atoms by up to 1.05 Å.", "Occupations of the d shells' natural orbitals, out of 1 for each spin, with U = 2.3 eV on Co: Co2, majority 1.00 × 3, 0.99 × 2 and minority 1.00, 0.32, 0.20, 0.13, 0.12; Co1, majority 1.00 × 3, 0.99 × 2 and minority 1.00, 0.32, 0.19, 0.14, 0.12.", "The electrons with a U may settle in several states, and this is the lowest that a search found in this cell. The orbitals with a U have less symmetry than the starting structure, and the atoms were free to follow.", "The band gap runs from the top of the valence bands at a point near k = (0.17, 0.15, 0.1) in the spin of the positive moments to the bottom of the conduction bands at the zone-boundary point k = (0, 0.5, 0.5) in the other. The least direct gap within one spin lies at the zone-boundary point k = (0, 0.5, 0). Here k is in the reciprocal axes of the conventional cell.", "The crystal has moments on Ag, which has no U, and in our tests on such compounds so narrow a gap in r²SCAN+U was typically a seventh of HSE06's.", "Its opposed moments are nearly equal and cancel, but no symmetry relates their sites, so its two spins' bands differ."]}, "run_times": {"relaxation_and_ground_state": ["The learned potential PET-OMat, first guess at the structure, which DFT may not use (11 atoms): 7 s on 4 vCPUs (Intel Xeon).", "r²SCAN+U single point (11 atoms, 54 k-points, spin-polarised): 52 s on 4 vCPUs (AMD EPYC).", "r²SCAN+U search for the lowest filling of the orbitals, 10 runs (spin-polarised, light settings): from 17 s (11 atoms, 16 k-points) to 36 min (44 atoms, 4 k-points) on 4 vCPUs, summing to 84 min.", "r²SCAN+U search for the lowest filling of the orbitals, 2 runs (spin-polarised, light settings): 29 s (44 atoms, 4 k-points) and 30 s (22 atoms, 8 k-points) on 16 vCPUs (Intel Xeon).", "r²SCAN+U single point, 29 runs: from 10 s (11 atoms, 32 k-points, spin-polarised, light settings) to 48 s (22 atoms, 36 k-points, spin-polarised) on 4 vCPUs (AMD EPYC), summing to 9.5 min.", "r²SCAN+U single point, 68 runs (spin-polarised): from 10 s (11 atoms, 192 k-points, light settings) to 91 s (22 atoms, 300 k-points) on 16 vCPUs (AMD EPYC), summing to 25 min.", "r²SCAN+U relaxation, 28 runs: from 11 s (11 atoms, 686 k-points, 2 steps) to 4.3 min (44 atoms, 64 k-points, spin-polarised, 16 steps) on 16 vCPUs (AMD EPYC), summing to 30 min.", "r²SCAN+U single point, 19 runs: from 13 s (11 atoms, 54 k-points, spin-polarised) to 5.9 min (22 atoms, 128 k-points, spin-polarised, light settings) on 4 vCPUs (Intel Xeon), summing to 22 min.", "r²SCAN+U single point, 94 runs (spin-polarised): from 7 s (11 atoms, 54 k-points) to 4.3 min (22 atoms, 336 k-points) on 16 vCPUs (Intel Xeon), summing to 85 min.", "r²SCAN+U relaxation, 3 runs (11 atoms): from 61 s (250 k-points, spin-polarised, 7 steps) to 3.0 min (280 k-points, 8 steps) on 4 vCPUs (Intel Xeon), summing to 5.2 min.", "r²SCAN+U relaxation, 36 runs (spin-polarised): from 19 s (11 atoms, 256 k-points, 8 steps) to 25 min (22 atoms, 144 k-points, 27 steps) on 16 vCPUs (Intel Xeon), summing to 3.1 h.", "r²SCAN+U single point with band energies, 3 runs (22 atoms, 126 k-points, spin-polarised): from 84 s (bands at 30 k-points) to 3.9 min (bands at 226 k-points) on 16 vCPUs (Intel Xeon), summing to 7.4 min.", "Together these used 97 vCPU-hours."]}}